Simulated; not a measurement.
{"step": "Ir(C2H4)2(Cp)* → Ir(C2H4)(Cp)* + C2H4*", "abbreviations": {"Cp": "cyclopentadienyl, C5H5"}, "face": "Ir(100)", "about": "Part of a network of reactions for the thermal atomic layer deposition of Ir on itself. The slab was cut from the crystal at rev-vdW-DF2's lattice (a = 3.859 Å), and is 7.7 Å thick, with its lowest 60% of atoms held. In rev-vdW-DF2 its surface energy is 22% above that of the lowest face that was tried, (111). In rev-vdW-DF2's tests of this slab with Cl, CO and an adatom, a finer k-mesh than the energies' moved an energy of adsorption by up to 0.009 eV (0.5%), a wider cell (where the site was the same) by 0.02 eV (0.9%), and more held layers by 0.06 eV (3.3%), where the percentages are of those energies' mean size. This face is as it was cut. A real clean Ir(100) takes on a denser, nearly hexagonal top layer, which many adsorbates undo, and which wasn't calculated.", "method": "Plane-wave PAW DFT in our DFT code. rev-vdW-DF2 made the structures and vibrations, from starts that learned potentials proposed, and r²SCAN+rVV10, optB88-vdW and RPBE are single points on those structures. optB88-vdW is close kin to rev-vdW-DF2, so their agreement shows little, and RPBE has no dispersion, so it binds large fragments too weakly. A star marks what is adsorbed. Each fragment is alone in its cell on a clean face, where a film that grows is crowded and rough. Energies are electronic, with no zero-point energy unless they say so. The slab is Ir125, with its lowest 75 atoms held, in a cell of 1.86 nm² by 27.5 Å, with a dipole correction. Its k-mesh is 2×2 shifted for structures and 3×3 shifted for energies, which are extrapolated from a Gaussian smearing of 0.2 eV. Each energy had a search for lower electronic states. rev-vdW-DF2's also tested for a magnet, and the other methods have spin only where it found one. Wavenumbers are with the slab held still, so by the reduced mass the stretch of a bond to one of its atoms is too low, by up to about half where that atom is much the lighter. Reactants and products are each at their lowest found, and apart, from runs that aren't among those timed here. For a metal complex that any cycle doses, a whole silane, H2, O2, O3 and N2O, that is only among the forms in which it lands from the gas. Free molecules and solids were relaxed in rev-vdW-DF2 too, in cells and meshes of their own, and each method has one cutoff for them and the slab. Atoms count as bonded within 1.22 times the sum of their covalent radii plus 0.1 Å, and hollows of different stacking aren't told apart.", "search": "The learned potential PET-MAD began 32 scans, and refined the lowest, which it also tried at 24 other places. Another learned potential climbed from 32 copies of the lowest tops. DFT tried 3 of the lowest paths, and a lower one may exist. Moves between sites and conformers are taken to be faster than the step. One calculator jumped between all these structures, which is the likely cause of any warning on its trajectory's energy.", "known_errors": ["Against 15 barriers of small molecules on Ru, Rh, Ir and NiAl, derived from measurements (three are those of functionals that match molecular beams, one of them RPBE), the mean absolute error was 0.41 eV (46% of the mean size) in rev-vdW-DF2, 0.50 (55%) in r²SCAN+rVV10, 0.35 (39%) in optB88-vdW and 0.16 (18%) in RPBE. On average rev-vdW-DF2 put the 7 from the gas 0.56 eV (77%) too low, the 5 splittings on the surface 0.29 eV (31%) too low and the 3 recombinations 0.28 eV (22%) too high. In rev-vdW-DF2, 29 differences between them of over 0.2 eV (0.87 on average) were 58% off, and 86% had the right sign. So rev-vdW-DF2 missed our pass mark (0.2 eV and 25%, with differences under 50% off and 85% right in sign). RPBE met it. Trends between faces are barely tested. No measured case had a halogen, a precursor or a large ligand, or was on Mo or a silicide.", "In all 26 whole reactions that were checked against tabulated enthalpies (of metal halides, carbonyls and RuO₄), all four methods put the way from the gaseous precursor to the film too far uphill, by a mean 1.6 to 1.9 eV a molecule (47% to 57% of the mean size). Their spread doesn't show this error, and how it's shared among the steps is unknown.", "A random 162 steps were searched again on PET-MAD alone, about three times as hard and from another seed. In rev-vdW-DF2 its top was over 0.1 eV lower (about 14% of a typical barrier) in 24, and that much higher in 11. Only 10 of the lower ones were converged saddles that lead to the products, and those were at most 0.5 eV lower.", "As a test of the program alone, VASP made r²SCAN+rVV10 single points on the same structures for 1099 steps of smaller fragments without spin. Its barriers differed from our DFT code's by a mean 0.004 eV (0.6% of their mean size), and by at most 0.03."], "outcome": "The top is a saddle that was converged on DFT's forces, with a negative curvature along its mode. DFT relaxations from its two sides gave the structures before and after it. Those could stop at 0.05 eV/Å, so either may be a shelf and no true minimum.", "top_above_the_reactants_eV": {"r²SCAN+rVV10": 1.64, "optB88-vdW": 1.33, "RPBE": 1.37}, "top_above_the_free_molecule_eV": {"r²SCAN+rVV10": -0.36, "optB88-vdW": -0.21, "RPBE": 1.46, "signs": "differ, but only by RPBE's"}, "reaction_energy_eV": {"rev-vdW-DF2": -3.67, "r²SCAN+rVV10": -3.91, "optB88-vdW": -3.6, "RPBE": -2.88, "range": "1.03 eV, 29% of their mean size (0.31 eV without RPBE)", "signs": "agree"}, "rates": {"about": "By transition-state theory, at kT/h over the highest in free energy of the top and the two sides, with no tunnelling, diffusion or count of equivalent paths. Where two fragments meet, a constant is per site, and is to be multiplied by both coverages. The adsorbate's atoms vibrate harmonically on a rigid slab, with imaginary modes and those under 50 cm⁻¹ raised to that, which understates the entropy of what is loosely bound.", "°C": [200, 300, 400], "forward": {"rev-vdW-DF2_zero_point_change_to_the_top_eV": -0.09, "rev-vdW-DF2_prefactor_over_the_top_at_300_°C_per_s": "2.5e+14", "log10_rate_constant_per_s": {"rev-vdW-DF2": [-0.5, 2.2, 4.1], "r²SCAN+rVV10": [-2.3, 0.7, 2.9], "optB88-vdW": [1.1, 3.5, 5.2], "RPBE": [0.6, 3.1, 4.9], "range": [3.4, 2.8, 2.3], "range_without_RPBE": [3.4, 2.8, 2.3]}}, "backward": {"rev-vdW-DF2_zero_point_change_to_the_top_eV": -0.08, "rev-vdW-DF2_prefactor_over_the_top_at_300_°C_per_s": "6.4e+15", "log10_rate_constant_per_s": {"rev-vdW-DF2": [-38.4, -28.8, -22.0], "r²SCAN+rVV10": [-42.7, -32.3, -25.1], "optB88-vdW": [-36.0, -26.9, -20.4], "RPBE": [-28.9, -20.9, -15.4], "range": [13.8, 11.4, 9.7], "range_without_RPBE": [6.7, 5.4, 4.7]}}, "from_the_gas": {"about": "Of an ideal gas that is trapped at every collision, and then either leaves or takes this step, on 15 sites a nm².", "collisions_per_site_and_s_at_10_Pa": [4600.0, 4100.0, 3800.0], "log10_chance_per_collision": {"rev-vdW-DF2": [-1.1, -1.3, -1.4], "r²SCAN+rVV10": [0.0, -0.1, -0.2], "optB88-vdW": [-0.4, -0.6, -0.8], "RPBE": [-17.9, -15.2, -13.3], "range": [17.9, 15.1, 13.1], "range_without_RPBE": [1.1, 1.2, 1.2]}}}, "in_rev-vdW-DF2": {"apart": {"Ir(C2H4)2(Cp)*": "C to 1 Ir (×5)", "Ir(C2H4)(Cp)*": "Ir to 4 Ir; C to 1 Ir (×4)", "C2H4*": "C to 1 Ir (×2)"}, "along_the_path": {"before": {"eV_against_the_top_on_the_structures_mesh": -1.4, "parting_Ir1–C5_Å": 2.15, "bonded": "C to 1 Ir (×4)"}, "top": {"eV_against_the_top_on_the_structures_mesh": 0.0, "parting_Ir1–C5_Å": 4.07, "bonded": "C to 1 Ir (×3)"}, "after": {"eV_against_the_top_on_the_structures_mesh": -1.33, "parting_Ir1–C5_Å": 5.69, "bonded": "C to 1 Ir (×5)"}}, "at_the_top": {"bonds_to_the_slab_Å": {"C14–Ir(s)": [2.13], "C16–Ir(s)": [2.16], "C20–Ir(s)": [2.23]}, "own_bonds_Å": {"C2–C5": 1.33, "Ir1–C8": 2.07, "Ir1–C11": 2.1, "C8–C11": 1.43, "C14–C16": 1.52, "Ir1–C18": 2.14, "C16–C18": 1.5, "Ir1–C20": 2.17, "C18–C20": 1.5, "Ir1–C22": 2.1, "C14–C22": 1.49, "C20–C22": 1.5}, "bader_charge_e": 0.03, "bader_charges_e": {"Ir1": 0.36, "C2": -0.04, "C5": -0.06, "C8": -0.16, "C11": -0.07, "C14": -0.09, "C16": -0.09, "C20": -0.25, "C22": -0.06}, "work_function_eV": {"clean": 5.81, "with_it": 4.79}, "d_band_centre_of_the_bonded_atoms_when_clean_eV": -2.03, "largest_move_of_a_slab_atom_Å": 0.08, "wavenumbers_cm-1": "100i 30 40 43 51 66 85 92 94 98 102 118 150 156 174 377 426 454 478 498 599 610 661 692 717 767 779 795 817 851 856 866 906 913 914 926 932 933 938 985 993 1006 1011 1167 1174 1175 1179 1189 1202 1253 1273 1327 1398 1419 1462 1612 2930 2980 2988 2992 3008 3008 3019 3026 3064 3069 3087 3094 3120", "structure_Å": "Ir1 0.00 0.00 4.26; C2 -4.18 0.56 3.49; H3 -5.04 0.46 4.16; H4 -3.87 -0.35 2.96; C5 -3.56 1.73 3.30; H6 -3.88 2.65 3.79; H7 -2.71 1.82 2.62; C8 0.60 0.20 6.24; H9 0.20 -0.63 6.84; H10 0.38 1.20 6.62; C11 1.75 -0.01 5.42; H12 2.41 0.82 5.17; H13 2.23 -1.00 5.40; C14 1.89 -0.45 2.11; H15 2.83 -0.75 2.58; C16 1.57 1.03 2.07; H17 2.22 1.68 2.67; C18 0.12 1.09 2.43; H19 -0.44 2.03 2.46; C20 -0.50 -0.25 2.17; H21 -1.54 -0.46 2.48; C22 0.65 -1.12 2.60; H23 0.56 -2.21 2.66; Ir(s) 1.99 -0.94 0.03; Ir(s) 1.93 1.76 0.07; Ir(s) -0.80 -0.93 0.07"}}, "notes": ["Ir(C2H4)2(Cp)* is taken as it lands from the gas, with no full bond from its Ir to the slab. A form with one may be much lower, and may be the one in which it lands on another face.", "Whatever has over nine atoms other than H is in a wider cell than the rest. Each energy is taken against its own cell's clean slab."], "doubts": ["Some of these results are doubtful; see the notes after them."], "notes_on_the_results": {"doubts": ["Ir(C2H4)(Cp)* has a ring that lies on the slab, and holds its Ir by only one carbon, so it's well on the way to splitting."]}, "run_times": ["a search for a fragment's poses with the learned potential PET-MAD (148 atoms): 1,253 s on 16 vCPUs (AMD EPYC).", "a search for a step's saddles with the learned potential PET-MAD (148 atoms): 4,088 s on 16 vCPUs (Intel Xeon).", "rev-vdW-DF2 search for a saddle and its ends in our DFT code, with the learned potential PET-MAD choosing the steps, 2 runs (148 atoms): 3,642 to 7,933 s each on 16 vCPUs (AMD EPYC, Intel Xeon).", "rev-vdW-DF2 relaxation of a slab in our DFT code (125 atoms): 186 s on 16 vCPUs (Intel Xeon).", "a run of our DFT code that needed more memory, 2 runs (125 to 148 atoms): 272 to 365 s each on 16 vCPUs (AMD EPYC, Intel Xeon).", "rev-vdW-DF2 single point on a slab in our DFT code, with a search for lower electronic states, 2 runs (125 to 148 atoms): 480 to 1,316 s each on 32 vCPUs (AMD EPYC, Intel Xeon).", "r²SCAN+rVV10 single point on a slab in our DFT code, with a search for lower electronic states, 2 runs (125 to 148 atoms): 523 to 524 s each on 16 vCPUs (AMD EPYC).", "optB88-vdW single point on a slab in our DFT code, with a search for lower electronic states, 2 runs (125 to 148 atoms): 178 to 302 s each on 16 vCPUs (AMD EPYC, Intel Xeon).", "RPBE single point on a slab in our DFT code, with a search for lower electronic states, 2 runs (125 to 148 atoms): 165 to 351 s each on 16 vCPUs (AMD EPYC, Intel Xeon).", "rev-vdW-DF2 single point on a slab in our DFT code, with a search for lower electronic states (125 atoms): 92 s on 16 vCPUs (AMD EPYC).", "searches for saddles and their ends with a learned potential, and not DFT (148 atoms): 42 s on one shared H100.", "rev-vdW-DF2 force constants of an adsorbate by finite differences in our DFT code, 4 runs (148 atoms): 1,565 to 4,192 s each on 16 vCPUs (AMD EPYC, Intel Xeon)."]}